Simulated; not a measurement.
{"subject": "Segregation of Al in place of Ni to the coincidence interface of NiAl(110) with Si-terminated 3C-SiC(111)", "series": ["Guests in place of Ni at the coincidence interface of NiAl(110) with Si-terminated 3C-SiC(111), in which the guest changes", "Al in place of Ni at the interfaces of NiAl (CsCl type), in which the other material or the faces that meet changes"], "method": "Plane-wave PAW r²SCAN, at a cutoff of 480 eV, with no spin–orbit coupling, zero-point energy or entropy. The periodic cell has 232 sites and one guest for every 1.16 nm² of the interface, 8.1 Å from its images. Its size is fixed, and its second interface, whose atoms are held, is 12.2 Å away across the NiAl. The learned potential PET-MAD proposed forms at the interface from 82 starts. r²SCAN relaxed 7 of those forms, mostly the likeliest to be lowest. The perfect crystal, in a cell of 128 sites, was searched likewise. A guest beside a vacancy wasn't tried, and a large one may lie lower there. Nor was it tried on the sites of the SiC or inside that, where it may lie lower. Relaxations ran to 0.015 eV/Å, looser than the program's default, on 3 k-points with a Gaussian smearing of 0.25 eV. Each energy is a single point on 22 k-points, at a smearing of 0.15 eV, with a search for lower electronic states, extrapolated to no smearing. In those the program solves a few k-points and interpolates to the rest, which isn't its default, and the search's trials take a coarser mesh. The other cells' meshes are about as dense. The other methods are such single points on r²SCAN's lowest structures, scaled to their own volume of NiAl: PBEsol (390 eV, lengths × 0.9993) and RPBE (390 eV, lengths × 1.0186). Neighbours are an element's atoms up to 1.25 times as far as its nearest. A Bader charge is left out where the program warned that the basins are ill-defined. A segregation energy is a form's energy less that of the guest's lowest form in the perfect crystal, so a negative one means that the interface binds it. Whether the guest would dissolve or precipitate isn't tested.", "known_errors": "In our tests on 6 cases at interfaces, twice the area moved the lowest segregation energy by 0.04 eV on average (8% of the mean size, and at most 0.11 eV), and the change in the work of separation by 0.07 eV on average (8% of the mean size, and at most 0.18 eV). Harder searches on other potentials found a form over 0.05 eV lower, in the bulk or at the interface, in none of 20 random cases, and on the faces in 4 of 20. None of those tests had a compound wire or SiO2. ", "lab_check": "Too few measurements could be compared to pass or fail our segregation energies at interfaces. Against the only one, a loosely measured enthalpy at Al's interface with Al₂O₃, r²SCAN bound the guest too weakly, by 57% of the measured size.", "clean_interface": {"method": "r²SCAN", "surface_cells_of_wire_and_partner": [10, 14], "angle_between_their_shortest_lattice_vectors_deg": 10.9, "wire_strain_percent": 0, "partner_principal_strains_percent": [1.4, -0.6], "wire_thickness_A": 12.2, "partner_thickness_A": 10.4, "wire_atoms_in_a_full_layer": 20, "wire_atoms_added_at_the_interface": 0, "wires_outer_layers": [{"atoms": 20, "spacing_from_the_partners_first_layer_A": 2.3}], "pairs_across_the_interface": {"Al-C": {"shortest_A": 3.08}, "Al-Si": {"shortest_A": 2.46, "within_2.78_A": {"pairs_per_nm2": 5.2, "mean_A": 2.58}}, "Ni-C": {"shortest_A": 2.21, "within_2.4_A": {"pairs_per_nm2": 0.9, "mean_A": 2.21}}, "Ni-Si": {"shortest_A": 2.33, "within_2.82_A": {"pairs_per_nm2": 11.2, "mean_A": 2.45}}}, "work_of_separation_J_m2": 3.04, "work_of_adhesion_against_a_perfect_face_J_m2": 3.04, "work_of_parting_one_layer_within_the_wire_J_m2": 3.46, "found_by": "learned potentials' searches over translations and the number of the wire's formula units, with the lowest forms relaxed in r²SCAN. The orientation and termination were chosen, and the interface was kept sharp."}, "in_the_perfect_crystal": [{"form": "in place of Ni", "r²SCAN": {"site_without_the_guest": {"neighbours": "8 Al at a mean 2.48 Å and 6 Ni at a mean 2.86 Å", "Voronoi_volume_A3": 11.7}, "guest_to_neighbours_A": {"Al": [2.6, 2.6, 2.6, 2.6, 2.6, 2.6, 2.6, 2.6], "Ni": [2.8, 2.8, 2.8, 2.8, 2.8, 2.8]}, "guest_Voronoi_volume_A3": 12.7, "largest_move_of_the_host_A": 0.12, "guest_Bader_charge_e": 0.04}}], "at_the_interface": [{"form": "in place of Ni, 0.9 Å from the plane", "such_places_per_nm2": 0.86, "r²SCAN": {"site_without_the_guest": {"neighbours": "6 Al at a mean 2.54 Å, 3 Si at a mean 2.77 Å, 4 Ni at a mean 2.95 Å and 3 C at a mean 3.32 Å", "Voronoi_volume_A3": 13.1}, "guest_to_neighbours_A": {"Al": [2.56, 2.62, 2.62, 2.71, 2.71, 2.73], "Ni": [2.59, 2.88, 2.95, 3.07], "Si": [2.7, 2.73, 3.07], "C": [3.17, 3.41, 3.46]}, "guest_Voronoi_volume_A3": 14.3, "largest_move_of_the_host_A": 0.22, "segregation_energy_eV": -0.66}}, {"form": "in place of Ni, 1.1 Å from the plane", "such_places_per_nm2": 0.86, "r²SCAN": {"site_without_the_guest": {"neighbours": "6 Al at a mean 2.50 Å, 1 Si at a mean 2.40 Å and 4 Ni at a mean 2.91 Å", "Voronoi_volume_A3": 13.1}, "guest_to_neighbours_A": {"Si": [2.51, 3.07], "Al": [2.59, 2.61, 2.65, 2.65, 2.68, 2.69], "Ni": [2.75, 2.92, 2.96, 2.97], "C": [3.24, 3.3, 3.71, 4.0]}, "guest_Voronoi_volume_A3": 14.5, "largest_move_of_the_host_A": 0.19, "guest_Bader_charge_e": 0.66, "segregation_energy_eV": -0.65}}, {"form": "in place of Ni, 1.0 Å from the plane (the roomiest site)", "such_places_per_nm2": 0.86, "r²SCAN": {"site_without_the_guest": {"neighbours": "6 Al at a mean 2.53 Å, 2 Si at a mean 2.69 Å, 4 Ni at a mean 2.96 Å and 1 C at a mean 2.94 Å", "Voronoi_volume_A3": 13.4}, "guest_to_neighbours_A": {"Al": [2.58, 2.65, 2.65, 2.7, 2.7, 2.73], "Si": [2.59, 2.86, 3.14], "Ni": [2.66, 2.91, 2.99, 3.02], "C": [2.8]}, "guest_Voronoi_volume_A3": 14.3, "largest_move_of_the_host_A": 0.22, "guest_Bader_charge_e": 0.82, "segregation_energy_eV": -0.59}}, {"form": "in place of Ni, 1.2 Å from the plane", "such_places_per_nm2": 0.86, "r²SCAN": {"site_without_the_guest": {"neighbours": "1 Si at a mean 2.35 Å, 6 Al at a mean 2.47 Å and 4 Ni at a mean 2.89 Å", "Voronoi_volume_A3": 12.8}, "guest_to_neighbours_A": {"Si": [2.45], "Al": [2.63, 2.63, 2.65, 2.67, 2.67, 2.67], "Ni": [2.81, 2.85, 2.86, 3.08], "C": [3.25, 3.45, 3.78]}, "guest_Voronoi_volume_A3": 14.8, "largest_move_of_the_host_A": 0.25, "guest_Bader_charge_e": 0.62, "segregation_energy_eV": -0.58}}, {"form": "in place of Ni, 1.2 Å from the plane", "such_places_per_nm2": 0.86, "r²SCAN": {"site_without_the_guest": {"neighbours": "6 Al at a mean 2.50 Å, 1 Si at a mean 2.42 Å, 4 Ni at a mean 2.93 Å and 3 C at a mean 3.54 Å", "Voronoi_volume_A3": 13.3}, "guest_to_neighbours_A": {"Si": [2.56, 3.02], "Al": [2.6, 2.62, 2.63, 2.7, 2.71, 2.71], "Ni": [2.77, 2.84, 2.87, 3.18], "C": [3.1, 3.5]}, "guest_Voronoi_volume_A3": 14.8, "largest_move_of_the_host_A": 0.23, "guest_Bader_charge_e": 0.67, "segregation_energy_eV": -0.57}}, {"form": "in place of Ni, 0.4 Å from the plane", "such_places_per_nm2": 0.86, "r²SCAN": {"site_without_the_guest": {"neighbours": "1 C at a mean 2.21 Å, 3 Si at a mean 2.42 Å, 6 Al at a mean 2.74 Å and 3 Ni at a mean 3.08 Å", "Voronoi_volume_A3": 13.0}, "guest_off_that_site_A": 0.41, "guest_to_neighbours_A": {"Ni": [2.54, 2.68, 3.14], "C": [2.57], "Al": [2.6, 2.62, 2.66, 2.72, 2.76, 2.82], "Si": [2.72, 2.73, 2.73]}, "guest_Voronoi_volume_A3": 13.9, "largest_move_of_the_host_A": 0.24, "segregation_energy_eV": -0.51}}, {"form": "in place of Ni, 3.3 Å from the plane (the tightest site)", "such_places_per_nm2": 0.86, "r²SCAN": {"site_without_the_guest": {"neighbours": "8 Al at a mean 2.47 Å and 6 Ni at a mean 2.88 Å", "Voronoi_volume_A3": 11.6}, "guest_to_neighbours_A": {"Al": [2.56, 2.57, 2.58, 2.58, 2.59, 2.6, 2.61, 2.62], "Ni": [2.69, 2.71, 2.82, 2.82, 2.86, 3.0]}, "guest_Voronoi_volume_A3": 12.7, "largest_move_of_the_host_A": 0.15, "segregation_energy_eV": 0.09}}], "lowest_form": {"segregation_energy_eV": {"r²SCAN": -0.66, "PBEsol": -0.71, "RPBE": -0.65}, "agreement": "The methods agree on the sign. In r²SCAN, PBEsol and RPBE the interface binds the guest. They span 0.06 eV, or 8% of the largest."}, "cohesion": {"method": "The cell is parted between its two materials by 13 Å of vacuum, with a dipole correction, and relaxed. The change in the work of separation is the guest's energy on the faces less that in its lowest form at the interface (Rice and Wang's measure), so a positive one strengthens it and a negative one embrittles it. This is ideal brittle parting, with no plasticity, and it matters only as far as the guest gathers there. r²SCAN relaxed 5 of the potential's forms on the faces. The two materials stay joined at the cell's second interface.", "lab_check": "This sort missed its lab check, of the sign of a guest's effect on adhesion. With the guest in the lowest form that counted on either face, r²SCAN (in some cases r²SCAN+rVV10) had the right sign in 12 of 13 cases where it lowers a measured adhesion, and in 6 of 11 where it raises one (3 of 11 before we found values on oxides' faces unsound, and stopped counting them). With the guest kept on the wire's face those were 9 of 13 and 9 of 11. Most of the measurements are loose, and a bare face can be far more reactive than a real one.", "doubts": ["Some of these results are doubtful; see the notes after them."], "with_the_guest_on_the_face_of_the_wire": {"form": "in place of Ni, 0.3 Å beyond the outermost plane of the face of NiAl", "r²SCAN": {"site_without_the_guest": {"neighbours": "6 Al at a mean 2.45 Å and 4 Ni at a mean 2.83 Å"}, "guest_off_that_site_A": 0.53, "guest_to_neighbours_A": {"Al": [2.64, 2.64, 2.65, 2.65, 2.82, 2.83], "Ni": [2.76, 2.76, 3.19, 3.21]}, "largest_move_of_the_host_A": 0.15, "guest_Bader_charge_e": 0.03, "change_in_work_function_eV": -0.09, "segregation_energy_eV": -1.21}, "change_in_work_of_separation_eV_per_guest": {"r²SCAN": -0.55, "PBEsol": -0.52, "RPBE": -0.43}, "at_this_coverage": {"r²SCAN": {"J_m2": -0.08, "percent_of_the_clean_work": -2.5}}, "agreement": "The methods agree on the sign. In r²SCAN, PBEsol and RPBE it lowers the work of this parting, which isn't the easiest. They span 0.12 eV, or 22% of the largest."}, "with_the_guest_on_the_face_of_the_other_material": {"form": "1.7 Å beyond the outermost plane of the face of SiC, with one Ni site left empty on the other face", "r²SCAN": {"site_without_the_guest": {"neighbours": "6 Al at a mean 2.45 Å and 4 Ni at a mean 2.83 Å"}, "guest_to_neighbours_A": {"C": [2.39], "Si": [2.44, 2.44, 2.45]}, "largest_move_of_the_host_A": 0.12, "guest_Bader_charge_e": 1.32, "change_in_work_function_eV": -0.29, "segregation_energy_eV": -1.71}, "change_in_work_of_separation_eV_per_guest": {"r²SCAN": -1.05, "PBEsol": -1.34, "RPBE": -1.13}, "at_this_coverage": {"r²SCAN": {"J_m2": -0.15, "percent_of_the_clean_work": -4.8}}, "agreement": "The methods agree on the sign. In r²SCAN, PBEsol and RPBE it lowers the work of separation of the interface. They span 0.29 eV, or 22% of the largest."}, "notes_on_the_results": {"doubts": ["In r²SCAN, PBEsol and RPBE, on the faces, the cell without the guest is magnetic, and the guest can change its moments."]}}, "structure": {"about": "The lowest form at the interface, relaxed in r²SCAN, in Å, from the guest outwards. The interface is normal to z.", "cell": [[0.0, 8.099, 0.0], [-14.318, 0.0, 0.0], [-0.861, 0.556, 22.527]], "atoms": "Al 0.00 0.00 0.00; Al 1.53 -2.04 -0.20; Ni -2.58 -0.12 -0.22; Al 1.49 2.13 -0.27; Al -1.47 2.15 -0.30; Si -0.03 1.58 2.20; Al 1.50 0.04 -2.25; Al -1.35 0.01 -2.35; Si 0.96 -1.27 2.21; Al -1.55 -2.23 -0.30; Ni 2.87 0.18 -0.16; Ni 0.02 -2.00 -2.17; Si -2.15 -0.68 2.08; Ni 0.03 2.09 -2.25; C 1.32 0.45 2.84; C -0.77 -1.85 2.76; C -1.75 1.04 2.80; Si 3.02 0.96 2.12; Ni -0.03 -3.99 -0.24; Ni -2.77 1.95 -2.35; Ni 2.90 -2.01 -2.19; Ni -2.80 -2.00 -2.34; Ni 2.91 2.10 -2.26; Si -1.04 -3.60 2.11; Ni 0.09 -0.01 -4.30; C 0.32 3.34 2.74; C 2.33 -2.44 2.80; Si -3.12 2.18 2.21; Al -4.17 1.94 -0.25; Al -4.22 -2.06 -0.26; Al -4.18 -0.03 -2.26; Al 4.35 -1.95 -0.21; Al 1.46 -4.01 -2.26; Al 4.37 2.03 -0.24; Al 4.34 0.02 -2.19; Al -1.40 -4.05 -2.30; Si 2.05 3.93 2.05; C -3.84 -1.26 2.76; Si 1.33 0.46 4.71; Ni 2.82 -4.03 -0.22; Ni -2.89 3.95 0.62; Al 1.50 -2.01 -4.25; Al -1.34 -2.03 -4.31; Si 4.04 -1.85 2.22; Al 1.47 2.03 -4.29; Al -1.35 2.03 -4.36; Si -0.74 -1.85 4.66; Si -1.75 1.04 4.69; Ni -2.79 -0.02 -4.31; C 3.38 2.75 2.74; Ni 2.92 0.02 -4.24; C 4.39 -0.12 2.84; C -0.38 -0.11 5.30; Ni -5.54 -0.04 -0.26; C -2.77 3.94 2.79; Si -5.23 -0.12 2.05; Si -4.20 -3.02 2.22; Si 0.30 3.36 4.66; Si 2.34 -2.43 4.69; C -4.83 1.61 2.77; Ni 5.86 0.09 -0.23; Ni 0.06 -4.04 -4.29; C 1.67 2.21 5.30; C 2.69 -0.69 5.32; C 0.63 -3.00 5.28; C -1.41 2.79 5.28; Si -3.81 -1.26 4.66; Al -4.17 -4.09 -2.13; C -2.44 -2.41 5.27; Ni -5.57 1.97 -2.25; Al 4.36 -4.02 -2.19; C -3.45 0.48 5.29; Al -4.20 2.02 -4.31; Al -4.25 -2.04 -4.29; Ni -5.62 -2.05 -2.22; Si 3.37 2.77 4.66; Al 4.35 2.03 -4.23; Al 4.36 -2.02 -4.22; Si 6.06 0.43 2.09; Si 4.39 -0.11 4.70; Si 5.09 3.37 2.11; Al -1.33 0.00 -6.34; Al 1.52 -0.01 -6.32; Ni -2.81 -4.03 -4.26; Ni 5.79 -2.03 -2.17; Ni 2.92 -4.05 -4.24; Ni 5.82 2.03 -2.25; Ni 0.08 -2.05 -6.30; Ni 0.07 2.03 -6.40; Si -2.78 3.94 4.69; C 5.39 -3.02 2.85; Ni -5.60 3.93 -0.01; Si -4.83 1.62 4.67; Ni 5.71 3.98 -0.16; Ni -5.65 -0.01 -4.25; Si -6.18 2.80 2.15; Ni 5.79 0.02 -4.20; Ni -2.80 -2.01 -6.29; Si -0.38 -0.10 7.19; Ni 2.92 2.03 -6.27; Ni 2.94 -2.05 -6.28; Ni -2.79 2.00 -6.39; C 4.74 1.64 5.31; Al -7.04 1.99 -0.23; C 6.44 2.19 2.76; Al -7.08 -2.01 -0.22; Al -7.06 -0.02 -2.22; C 3.70 -3.59 5.32; C -5.87 -3.58 2.85; C -6.89 -0.69 2.80; Al -4.22 0.01 -6.30; Al 4.36 -0.02 -6.24; Al -1.39 -4.06 -6.33; Al 1.50 -4.07 -6.30; Si 1.66 2.22 7.19; C -4.48 3.36 5.30; Si 2.69 -0.68 7.21; Si 5.40 -3.01 4.72; Si 0.63 -2.99 7.18; Si -1.41 2.80 7.17; C -5.50 -1.83 5.31; Si -2.43 -2.40 7.17; C 5.75 -1.26 5.33; Si -7.24 -2.44 2.22; C 0.99 -1.26 7.80; C -0.04 1.66 7.79; Si -3.45 0.48 7.18; C -2.08 -0.66 7.79; Ni -5.63 -4.07 -4.19; Ni 5.81 -4.08 -4.19; Si 6.43 2.20 4.67; Si -5.86 -3.58 4.73; Si -6.87 -0.68 4.68; Al -7.05 -4.06 -2.14; Ni 0.13 -0.03 -8.42; C 3.04 1.07 7.83; C -6.52 1.06 5.30; Al -4.24 -4.05 -6.30; Al 7.22 -2.04 -4.22; C -1.07 -3.56 7.78; Al 4.37 -4.05 -6.24; Al 7.26 2.03 -4.22; Al -1.36 -2.03 -8.32; Ni -5.66 2.01 -6.27; C -3.11 2.22 7.80; Al 1.53 -2.08 -8.30; Ni 5.79 2.02 -6.18; Ni -5.68 -2.01 -6.29; Al 1.55 1.97 -8.37; Ni 5.79 -2.03 -6.27; Si 4.73 1.65 7.21; Al -1.36 2.02 -8.44; Ni -2.78 0.01 -8.34; Si 3.71 -3.58 7.22; Ni 3.00 -0.06 -8.35; C 2.00 3.96 7.83; C 4.06 -1.83 7.83; Si -4.47 3.37 7.20; Si -5.49 -1.83 7.19; C -4.12 -2.98 7.78; Ni 0.05 -4.09 -8.35; Si 5.76 -1.26 7.20; C -5.15 -0.08 7.81; C 6.77 3.93 5.34; Al 4.39 1.99 -8.19; Al 7.21 -0.01 -6.22; Al -4.26 -1.99 -8.29; Al -4.26 2.07 -8.34; Al 4.40 -2.07 -8.29; Ni 2.97 -4.13 -8.30; Ni -2.86 -4.03 -8.39; Si -6.51 1.07 7.19; Si -0.04 1.66 9.69; Si 0.98 -1.26 9.71; Si -2.06 -0.69 9.69; C 6.10 0.50 7.82; C 5.08 3.38 7.89; Ni -5.69 0.05 -8.26; Ni 5.81 0.00 -8.25; Si 3.01 1.09 9.72; C 1.31 0.50 10.23; Si -1.07 -3.54 9.66; Al 7.23 -4.04 -6.23; C -6.17 2.79 7.85; Si -3.08 2.22 9.70; Al -1.32 -0.03 -10.34; Ni 0.11 -2.16 -10.23; C -0.71 -1.82 10.29; C -1.72 1.08 10.29; Al 1.65 -0.14 -10.36; Ni 0.23 1.91 -10.41; Si 6.78 3.94 7.24; Si 1.99 3.96 9.71; Si 4.05 -1.81 9.72; Ni -2.87 -1.93 -10.23; Ni 2.99 -2.24 -10.22; Ni 3.21 1.94 -10.21; Ni -5.73 -4.00 -8.34; C 2.37 -2.41 10.35; C -7.19 -2.40 7.83; Ni 5.76 -4.07 -8.31; Si -4.10 -2.96 9.66; C 0.28 3.41 10.35; Si -5.12 -0.11 9.69; Ni -2.94 2.10 -10.39; C -3.76 -1.24 10.28; Al 7.20 2.05 -8.17; Al -4.25 0.12 -10.29; Al 7.19 -2.01 -8.29; Al 4.47 -0.12 -10.27; Al -1.47 -4.01 -10.36; C 4.40 -0.08 10.36; Al 1.49 -4.16 -10.36; C 3.35 2.84 10.41; C -2.76 3.97 10.30; Si 6.11 0.49 9.69; C -4.77 1.65 10.38; Si 5.08 3.37 9.81; Ni 5.81 2.01 -10.10; Ni -5.73 -1.83 -10.23; Si -6.14 2.80 9.77; Al -4.39 -3.95 -10.34; Ni -5.90 2.07 -10.18; Al 4.37 -4.11 -10.42; Ni 5.80 -2.05 -10.40; C 5.45 -2.94 10.38; C -5.79 -3.54 10.26; Si -7.15 -2.37 9.72; C -6.84 -0.63 10.34; C 6.46 2.21 10.45; Al 7.23 0.04 -10.27; Al 7.15 -4.00 -10.30"}, "run_times": ["relaxations with the learned potential PET-MAD, which propose the guest's sites, 3 runs (128 to 232 atoms): 60 to 544 s each on 16 vCPUs (AMD EPYC).", "r²SCAN relaxation, 11 runs (128 to 232 atoms): 86 to 378 s each on 8 vCPUs (AMD EPYC, Intel Xeon).", "r²SCAN single point, with a search for lower electronic states, in the DFT code, 5 runs (128 to 232 atoms): 30 to 196 s each on one H200.", "r²SCAN single point, with a search for lower electronic states, in the DFT code, 3 runs (128 to 232 atoms): 33 to 147 s each on one H100.", "PBEsol stresses of the perfect crystal, for its lattice, in the DFT code (2 atoms): 5 s on 16 vCPUs (AMD EPYC).", "PBEsol single point, with a search for lower electronic states, in the DFT code, 2 runs (128 to 232 atoms): 24 to 74 s each on one H100.", "PBEsol single point, with a search for lower electronic states, in the DFT code, 4 runs (128 to 232 atoms): 18 to 26 s each on one H200.", "RPBE stresses of the perfect crystal, for its lattice, in the DFT code (2 atoms): 7 s on 16 vCPUs (AMD EPYC).", "RPBE single point, with a search for lower electronic states, in the DFT code, 2 runs (128 to 232 atoms): 27 to 68 s each on one H100.", "RPBE single point, with a search for lower electronic states, in the DFT code, 4 runs (128 to 232 atoms): 18 to 26 s each on one H200.", "r²SCAN single point, with a search for lower electronic states, in the DFT code, 8 runs (232 atoms): 756 to 944 s each on 16 vCPUs (AMD EPYC, Intel Xeon).", "PBEsol single point, with a search for lower electronic states, in the DFT code (232 atoms): 296 s on 16 vCPUs (AMD EPYC).", "RPBE single point, with a search for lower electronic states, in the DFT code (232 atoms): 420 s on 16 vCPUs (AMD EPYC).", "r²SCAN relaxation, 7 runs (232 atoms): 18 to 30 s each on one H200.", "r²SCAN relaxation, 2 runs (232 atoms): 20 to 24 s each on one H100."]}